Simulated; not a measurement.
{"material": "amorphous SiO₂/largely crystalline HfO₂ with an oxide layer of 75% P and 25% Nd", "family": "dipole layers between amorphous silica and largely crystalline hafnia", "design": {"dopant": "P", "codopant": "Nd", "share": 25}, "added_cations_1e14_per_cm2": {"Nd": 1.81, "P": 5.44}, "method": "Learned potentials made this structure. NEP89 quenched the two films, and PET-MAD relaxed them, and then, with every mass set to 25 u, melted the middle of the stack at 5000 K, held it at 3200 K for 4.5 ps, cooled it to 1400 K in 9 ps and then to 100 K, and relaxed it. r²SCAN in our DFT code at 500 eV (PAW, Γ point, dipole correction) then relaxed it for up to 12 steps, towards 0.12 eV/Å. Atoms tagged 0 stayed where the potentials put them, and those tagged 2 moved as one body. The undoped stacks' and crystalline oxides' values were calculated beforehand in our DFT code, with the same PAW files. A threshold shift is the vacuum step of a blank, which is the same stack with a layer of HfO₂, less this stack's. The learned potential is poor for open 4f shells, so it melted La in place of Nd, and only the DFT relaxation tells the two apart. There Nd is trivalent, with its 4f electrons held in the core, so their levels are left out of the gap. In trials with P alone, no chain of bonds joined the silica to the hafnia in 3 of 16 cells. The shift of such a cell is that of two separate faces with the oxide between them, and not of a bonded gate stack.", "check_against_measurements": "This method missed its check: for six elements, differences between mean shifts were 0.32 V off, where 0.25 was allowed and predicting no change gives 0.44. That supports a large change's direction, and not its size. The other quantities are unchecked. No measured shift was compared for Nd. No measured shift was compared for P.", "limits": "There is no silicon channel, gate metal or fixed charge, and the layer was put at the interface by hand. The potentials have no explicit long-range electrostatics. PET-MAD's energies favour large dipoles more than r²SCAN's do, so it probably exaggerates differences between layers. The slab's free faces can set its gap. The melt's height is fixed by an assumed volume for each oxide, which the added thickness mostly repeats.", "note": "This is one small glass. Its step scatters from glass to glass by 0.6 to 1.2 V, depending on the layer, so only the mean of many is a prediction. A state's shares are as our DFT code divides it among the atoms, and another division would give other shares.", "caution": "Some of these results are doubtful; see the notes after them.", "zero_of_the_shifts": "The blank only adds HfO₂ to HfO₂, which should shift nothing, yet its vacuum step lies 0.26 ± 0.05 V from that of the stack with no layer, for an unknown cause. So the zero of these shifts is unsure by about that much, and those from the blank were mostly more negative than the measured ones.", "threshold_shift_of_all_cells_V": {"mean": -0.706, "standard_error": 0.099, "cells": 126, "mean_from_the_stack_with_no_layer": -0.432}, "r2SCAN": {"vacuum_step_hafnia_less_silica_eV": -0.07, "slab_gap_eV": 3.967, "highest_filled_state_shares": {"O": 0.95, "Si": 0.0, "Hf": 0.04, "P": 0.0, "Nd": 0.0}, "lowest_empty_state_shares": {"O": 0.68, "Si": 0.28, "Hf": 0.01, "P": 0.01, "Nd": 0.02}, "threshold_shift_V": -1.523, "largest_force_left_eV_per_angstrom": 0.283, "dopants": {"Nd": {"effective_coordination_number": 4.33, "oxygen_bond_angstrom": 2.353, "share_of_its_oxygens_on_Si": 0.22, "share_of_its_oxygens_on_Hf": 0.33}, "P": {"effective_coordination_number": 3.91, "oxygen_bond_angstrom": 1.54, "share_of_its_oxygens_on_Si": 0.22, "share_of_its_oxygens_on_Hf": 0.52}}, "Si_O_Si_bridges": 44, "oxygens_on_one_Si": 8, "O_O_bonds": 0}, "structure_from_the_learned_potentials": {"cell_angstrom": [10.5, 10.5, 30.0], "elements": "O O O Si O Si O Si O O O Si Si O Si O Si O O Si O O O Si Si O O O Si Si O Si O Si O Si O Si O Si O O Si O Si O O O O Si O O O O O O O O O O Si O Si O Si O O O O O Si O O O O O Hf O Hf Hf Hf Hf O O O O Hf O O Hf O O Hf O O Hf O O Hf O O O Hf O O O O Hf O Hf Hf O O O Hf O Hf O Hf O Hf O O Hf O O O O O O O O O O Hf Hf O Hf O Hf O O Hf O O P O O P P O O O O O O O O O Nd P O O P O O Nd P O O", "tags": "00010110010111000001011011011100011010101001101101001010110000110101000111112111221121212222221222112111212122122211121211122221211211212212211211111111111111111111111111", "positions_angstrom": [[5.747, 2.725, 7.57], [1.735, 3.892, 5.602], [0.318, 4.396, 7.748], [6.471, 2.836, 8.989], [6.294, 5.914, 7.43], [5.052, 3.76, 11.635], [1.676, 3.624, 9.994], [0.259, 4.372, 6.121], [9.318, 0.576, 5.34], [1.448, 7.332, 12.091], [5.131, 6.697, 5.335], [7.426, 2.267, 12.968], [0.921, 4.871, 9.226], [2.31, 1.17, 11.232], [8.843, 1.992, 6.0], [10.344, 5.91, 5.718], [7.461, 5.685, 8.532], [9.013, 8.357, 5.98], [1.593, 8.544, 7.704], [6.134, 9.228, 11.308], [6.5, 4.325, 5.379], [5.474, 8.967, 9.859], [0.292, 8.051, 9.953], [5.953, 2.95, 5.981], [1.643, 7.776, 9.098], [7.721, 5.592, 12.534], [3.918, 0.04, 8.567], [10.449, 5.51, 10.41], [0.189, 6.954, 11.199], [4.186, 8.968, 8.913], [9.634, 3.344, 5.51], [9.035, 6.769, 6.182], [1.346, 0.962, 8.372], [2.06, 2.726, 11.321], [6.137, 3.272, 12.773], [6.416, 5.857, 5.801], [7.557, 9.951, 11.013], [2.049, 9.017, 6.221], [7.144, 1.375, 9.192], [10.226, 0.905, 8.403], [7.21, 6.392, 9.964], [4.352, 7.884, 7.673], [3.193, 3.701, 6.33], [1.881, 6.175, 8.914], [6.638, 6.282, 11.478], [0.735, 9.336, 5.364], [2.926, 8.47, 9.864], [5.304, 5.365, 11.525], [9.304, 1.963, 7.569], [5.265, 0.389, 13.766], [8.743, 6.346, 7.755], [9.842, 10.011, 7.676], [6.341, 7.779, 11.994], [4.4, 3.028, 5.417], [8.939, 2.608, 13.62], [3.531, 5.275, 6.811], [5.397, 3.104, 10.191], [10.475, 4.673, 16.138], [7.236, 1.981, 5.665], [2.794, 10.474, 6.329], [9.833, 9.723, 6.076], [7.792, 6.409, 5.227], [8.098, 0.838, 10.383], [6.764, 1.045, 13.785], [3.943, 6.858, 6.437], [9.65, 0.815, 9.916], [7.516, 4.09, 8.85], [2.933, 9.1, 14.397], [2.828, 7.73, 5.624], [3.059, 2.506, 7.452], [2.815, 0.906, 7.682], [5.153, 10.116, 12.289], [2.362, 2.199, 16.432], [4.287, 7.741, 16.136], [8.77, 2.154, 16.842], [3.482, 10.085, 16.678], [0.486, 5.65, 24.343], [0.78, 0.28, 17.58], [0.587, 6.496, 17.458], [0.365, 1.652, 20.558], [2.236, 8.315, 23.238], [7.484, 5.651, 24.343], [2.28, 5.32, 17.538], [2.247, 8.208, 21.157], [7.486, 6.903, 22.759], [5.491, 0.13, 20.69], [9.235, 8.314, 23.241], [5.728, 2.707, 21.111], [7.483, 4.179, 22.955], [5.732, 3.063, 23.245], [0.484, 9.429, 22.956], [9.233, 4.503, 24.77], [7.486, 0.398, 24.349], [7.483, 1.652, 22.767], [0.749, 2.935, 12.404], [0.485, 0.398, 24.349], [5.739, 9.751, 24.771], [2.235, 4.501, 24.773], [0.33, 2.068, 16.992], [2.301, 2.858, 21.03], [7.487, 9.432, 22.952], [3.932, 3.137, 18.802], [8.071, 7.672, 19.166], [1.756, 0.264, 20.24], [5.73, 1.695, 24.722], [9.345, 7.455, 17.763], [2.233, 6.943, 24.711], [2.272, 4.449, 19.299], [5.734, 6.946, 24.713], [3.983, 5.651, 24.341], [2.937, 3.02, 14.704], [3.981, 4.178, 22.953], [9.233, 9.75, 24.773], [9.236, 1.693, 24.722], [3.817, 7.002, 20.688], [9.283, 7.773, 20.833], [2.25, 9.842, 18.568], [2.232, 1.691, 24.724], [0.652, 7.04, 20.605], [5.732, 4.505, 24.767], [4.035, 1.823, 20.553], [9.214, 2.948, 21.149], [6.761, 6.389, 18.739], [2.232, 3.06, 23.248], [0.484, 6.902, 22.758], [3.985, 6.903, 22.758], [2.237, 9.749, 24.768], [0.317, 5.555, 19.269], [9.237, 6.944, 24.715], [1.433, 7.95, 18.701], [3.84, 0.711, 18.83], [0.484, 1.651, 22.766], [4.021, 1.405, 13.988], [1.787, 4.696, 14.348], [9.233, 3.063, 23.247], [4.229, 1.887, 17.256], [3.982, 1.652, 22.766], [5.737, 8.315, 23.239], [4.346, 3.604, 15.842], [3.987, 0.398, 24.349], [3.989, 9.431, 22.955], [9.212, 0.558, 20.271], [7.692, 1.774, 20.662], [0.485, 4.178, 22.956], [7.373, 2.503, 18.861], [8.786, 6.458, 13.338], [3.459, 3.45, 12.04], [9.369, 7.297, 12.132], [3.938, 9.089, 15.561], [0.547, 5.396, 14.908], [4.127, 5.649, 19.349], [5.258, 9.764, 14.952], [0.814, 6.824, 15.365], [5.69, 8.13, 21.066], [0.618, 2.185, 14.747], [10.428, 0.58, 12.933], [7.02, 4.039, 16.9], [4.211, 8.732, 19.341], [7.936, 1.986, 11.482], [5.184, 5.65, 17.288], [10.405, 2.01, 13.393], [8.268, 7.183, 14.481], [0.755, 2.798, 18.818], [7.368, 2.637, 17.32], [9.969, 5.416, 13.691], [6.745, 9.26, 19.068], [1.935, 9.613, 12.371], [5.527, 9.271, 19.988], [2.213, 5.685, 20.924], [6.22, 1.663, 16.876]]}, "structure_after_r2SCAN": {"cell_angstrom": [10.5, 10.5, 30.0], "elements": "O O O Si O Si O Si O O O Si Si O Si O Si O O Si O O O Si Si O O O Si Si O Si O Si O Si O Si O Si O O Si O Si O O O O Si O O O O O O O O O O Si O Si O Si O O O O O Si O O O O O Hf O Hf Hf Hf Hf O O O O Hf O O Hf O O Hf O O Hf O O Hf O O O Hf O O O O Hf O Hf Hf O O O Hf O Hf O Hf O Hf O O Hf O O O O O O O O O O Hf Hf O Hf O Hf O O Hf O O P O O P P O O O O O O O O O Nd P O O P O O Nd P O O", "tags": "00010110010111000001011011011100011010101001101101001010110000110101000111112111221121212222221222112111212122122211121211122221211211212212211211111111111111111111111111", "positions_angstrom": [[5.747, 2.725, 7.57], [1.735, 3.892, 5.602], [0.318, 4.396, 7.748], [6.495, 2.818, 8.977], [6.294, 5.914, 7.43], [5.109, 3.782, 11.583], [1.771, 3.658, 9.895], [0.259, 4.372, 6.121], [9.318, 0.576, 5.34], [1.431, 7.391, 11.985], [5.131, 6.697, 5.335], [7.512, 2.318, 12.88], [0.948, 4.89, 9.203], [2.412, 1.194, 11.13], [8.843, 1.992, 6.0], [10.344, 5.91, 5.718], [7.461, 5.685, 8.532], [9.013, 8.357, 5.98], [1.593, 8.544, 7.704], [6.145, 9.261, 11.274], [6.5, 4.325, 5.379], [5.498, 8.973, 9.821], [0.245, 8.041, 9.862], [5.953, 2.95, 5.981], [1.643, 7.78, 9.094], [7.701, 5.635, 12.503], [3.918, 0.04, 8.567], [10.467, 5.507, 10.379], [0.162, 6.98, 11.138], [4.191, 8.972, 8.909], [9.634, 3.344, 5.51], [9.035, 6.769, 6.182], [1.346, 0.962, 8.372], [2.12, 2.737, 11.204], [6.226, 3.332, 12.692], [6.416, 5.857, 5.801], [7.583, 9.96, 10.986], [2.049, 9.017, 6.221], [7.161, 1.349, 9.135], [10.226, 0.905, 8.403], [7.216, 6.42, 9.943], [4.352, 7.884, 7.673], [3.193, 3.701, 6.33], [1.904, 6.19, 8.884], [6.626, 6.32, 11.452], [0.735, 9.336, 5.364], [2.923, 8.487, 9.858], [5.303, 5.388, 11.453], [9.304, 1.963, 7.569], [5.334, 0.506, 13.662], [8.743, 6.346, 7.755], [9.842, 10.011, 7.676], [6.311, 7.811, 11.967], [4.4, 3.028, 5.417], [9.042, 2.626, 13.49], [3.531, 5.275, 6.811], [5.41, 3.075, 10.16], [10.768, 4.76, 15.92], [7.236, 1.981, 5.665], [2.794, 10.474, 6.329], [9.833, 9.723, 6.076], [7.792, 6.409, 5.227], [8.11, 0.841, 10.346], [6.869, 1.068, 13.647], [3.943, 6.858, 6.437], [9.669, 0.806, 9.909], [7.516, 4.09, 8.85], [3.046, 9.192, 14.138], [2.828, 7.73, 5.624], [3.059, 2.506, 7.452], [2.815, 0.906, 7.682], [5.186, 10.191, 12.211], [2.632, 2.594, 16.143], [4.414, 7.851, 15.854], [9.039, 2.597, 16.5], [3.316, 10.059, 16.458], [0.82, 6.382, 23.914], [1.017, 0.932, 17.689], [0.924, 7.086, 17.139], [0.7, 2.271, 20.154], [2.57, 9.046, 22.81], [7.818, 6.383, 23.914], [2.558, 5.868, 17.171], [2.557, 8.959, 20.664], [7.82, 7.635, 22.331], [5.836, 0.791, 20.214], [9.569, 9.046, 22.813], [6.037, 3.361, 20.698], [7.817, 4.911, 22.527], [6.066, 3.795, 22.817], [0.818, 10.161, 22.527], [9.567, 5.235, 24.342], [7.82, 1.13, 23.92], [7.817, 2.384, 22.339], [0.76, 2.956, 12.186], [0.819, 1.129, 23.921], [6.073, 10.483, 24.342], [2.569, 5.233, 24.344], [0.596, 2.615, 16.758], [2.677, 3.63, 20.622], [7.821, 10.164, 22.523], [4.317, 3.83, 18.403], [8.367, 8.271, 18.739], [2.361, 1.097, 20.094], [6.064, 2.427, 24.293], [9.639, 8.008, 17.343], [2.567, 7.675, 24.282], [2.564, 5.111, 19.005], [6.068, 7.678, 24.284], [4.317, 6.382, 23.913], [3.101, 3.31, 14.345], [4.315, 4.909, 22.524], [9.567, 10.481, 24.345], [9.57, 2.425, 24.293], [4.144, 7.696, 20.276], [9.595, 8.456, 20.388], [2.575, 10.415, 18.435], [2.566, 2.423, 24.295], [0.949, 7.701, 20.216], [6.066, 5.237, 24.339], [4.318, 2.438, 20.145], [9.562, 3.634, 20.707], [7.067, 6.962, 18.36], [2.566, 3.792, 22.819], [0.818, 7.634, 22.329], [4.319, 7.635, 22.329], [2.571, 10.48, 24.34], [0.626, 6.172, 18.924], [9.571, 7.676, 24.286], [1.698, 8.528, 18.339], [4.146, 1.321, 18.316], [0.818, 2.382, 22.337], [4.171, 1.598, 13.843], [1.844, 4.897, 13.956], [9.567, 3.794, 22.818], [4.548, 2.615, 16.899], [4.316, 2.383, 22.337], [6.071, 9.046, 22.81], [4.518, 4.093, 15.332], [4.321, 1.13, 23.92], [4.323, 10.162, 22.526], [9.533, 1.22, 19.927], [8.016, 2.475, 20.268], [0.819, 4.909, 22.527], [7.581, 3.067, 18.433], [8.779, 6.515, 13.27], [3.499, 3.496, 11.971], [9.332, 7.334, 12.034], [3.958, 9.202, 15.38], [0.66, 5.534, 14.671], [4.413, 6.289, 19.003], [5.281, 9.954, 14.897], [0.852, 6.994, 15.028], [6.064, 8.806, 20.637], [0.794, 2.314, 14.542], [10.546, 0.605, 12.852], [7.287, 4.513, 16.423], [4.556, 9.382, 18.936], [7.964, 2.053, 11.37], [5.494, 6.077, 17.012], [10.509, 2.053, 13.26], [8.273, 7.284, 14.389], [1.074, 3.488, 18.498], [7.639, 3.123, 16.894], [9.944, 5.464, 13.583], [7.073, 9.886, 18.588], [1.937, 9.654, 12.275], [5.89, 9.922, 19.545], [2.533, 6.416, 20.575], [6.497, 2.159, 16.427]]}, "notes_on_the_results": {"known_limit": "Where our DFT code holds a lanthanide's 4f shell in the core, it uses pslibrary's PAW files with an added f projector. That projector was set by agreement with VASP, so a repeat in VASP isn't wholly independent. "}, "run_times": ["melt and quench of 2 cells with the learned potential PET-MAD, 64 runs (170 atoms): 2,519 to 5,143 s each on 4 vCPUs (AMD EPYC, Intel Xeon).", "r²SCAN relaxation in our DFT code, 127 runs (170 atoms): 147 to 1,183 s each on 16 vCPUs (AMD EPYC, Intel Xeon).", "HSE06 single point in our DFT code, 4 runs (170 atoms): 701 to 963 s each on 16 vCPUs (Intel Xeon).", "r²SCAN relaxation in our DFT code (170 atoms): 905 s on 16 vCPUs (Intel Xeon)."]}